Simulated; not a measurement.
{"formula": "ZrNbMo14", "space_group": "Cmmm", "property": "optical response and colour of a metal", "method": {"name": "r²SCAN", "program": "dft", "known_error": "In our tests on 21 metals, its reflectance near 633 nm missed the measured one by 4 percentage points in the median, but by 19 to 28 in copper, TiN and AuAl₂, and in an earlier test by 38 in VN."}, "notes": ["The spectrum is that of independent particles, without local fields or spin–orbit coupling. The free electrons' damping isn't calculated, but taken as 0.1 eV. The transitions between bands are smeared by 0.1 eV, and their lifetimes, which would smooth peaks and dips, are left out.", "A reflectance is a flat surface's at normal incidence, and the colour is that of its mirror reflection in daylight. They and ε are means over polarisations. The film is free-standing and has that mean ε, and the sunlight is AM1.5G. The sphere is far smaller than the wavelength, and a value for a range is a mean over photon energy.", "The lowest plasmon is taken as the first energy at which ε₁ rises through zero with an ε₂ under 2, or under 5 if that zero is sharp. The strongest peak of energy loss can lie far higher. Over 8 eV ε₁ often grazes zero, so the plasmon can be many eV wide, and another zero could have counted. Its energy hasn't been tested against measurement."], "structure": {"cell": {"a": 6.349, "b": 8.993, "c": 9.015}, "sites": [["Zr", "2a", 0, 0, 0], ["Nb", "2b", 0.5, 0, 0], ["Mo", "2c", 0.5, 0, 0.5], ["Mo", "2d", 0, 0, 0.5], ["Mo", "4e", 0.25, 0.25, 0], ["Mo", "4f", 0.25, 0.25, 0.5], ["Mo", "8n", 0, 0.2504, 0.2534], ["Mo", "8o", 0.2519, 0, 0.2589]], "relaxed_in": "r²SCAN", "starting_structure": "a calculated one from the Alexandria database"}, "values": {"unscreened_plasma_energy_of_free_electrons_eV": 7.16, "least_unscreened_plasma_energy_over_polarisations_eV": 6.71, "polarisation_of_plasmon_and_onset": "none, as they are those of the mean ε", "lowest_plasmon_eV": 11.12, "interband_onset_eV": null, "reflectance_percent": {"450 nm": 59, "550 nm": 60, "633 nm": 61, "650 nm": 62}, "permittivity_at_633_nm": {"ε1": -1.8, "ε2": 30}, "interband_ε2": {"0.5 eV": 59, "0.75 eV": 34, "1 eV": 34, "1.25 eV": 37, "1.5 eV": 34, "2 eV": 30, "3 eV": 23, "5 eV": 17}, "plasmonic_quality_−ε1/ε2_at_633_nm": 0.06, "colour_CIELAB": {"L*": 82, "a*": 0, "b*": 1, "C*": 1}, "sunlight_absorbed_by_an_opaque_piece_percent": 33, "daylight_through_a_10_nm_film_percent": 14, "width_of_hyperbolic_range_eV": 0.0, "absorption_of_a_small_sphere_in_water_um2_per_um3": {"400 to 700 nm": 9.6, "700 to 1350 nm": 3.7}, "mean_interband_ε2_from_800_to_2500_nm": 37}, "ground_state": {"method": "r²SCAN", "program": "dft", "energy_above_hull_meV_per_atom": 26, "magnetic_order": "none"}, "notes_on_the_results": {"notes": ["The free electrons' plasma energy is 7.16 eV (7.4 along a, 7.3 along b and 6.7 along c). The mean ε₁ first rises through zero at 3.44 eV, but with an ε₂ of 22 that is too damped to count as a plasmon. The lowest zero that is sharp, or has little loss, is the plasmon at 11.12 eV.", "The mean ε₂ of the transitions between bands is already over 1 at 0.3 eV, the lowest energy that is looked at, so no onset is given. A clear window, in which it stays under 1 just above the plasmon, is looked for only where the plasmon lies under 5 eV.", "The absorption of a small sphere of it in water has no strong, clear peak between 0.5 and 5 eV, but rises to 25 μm² per μm³ by 5 eV. The sphere's plasmon needs ε₁ near −3.5 and a small ε₂.", "From 3.32 eV to 3.92 eV, ε₁ is negative for one polarisation and positive for another, and that is the widest of several such stretches. But to count as hyperbolic it has to be larger in size than ε₂ in both, and no such range is 0.05 eV wide. Within that stretch it comes nearest at 3.76 eV, where ε is −0.71 + 23i along a, −0.26 + 24i along b and 0.43 + 23i along c."]}, "run_times": {"this_property": ["r²SCAN single point with independent-particle optics (16 atoms, 256 k-points, 273 bands, k·p interpolation between the k-points): 3.9 min on 16 vCPUs (Intel Xeon)."]}}